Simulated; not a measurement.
{"formula": "BaV2O6·H2O", "space_group": "P2_12_12_1", "property": "each d shell's own U and V, and the gap and moments with them", "method": {"name": "linear response for U and V in r²SCAN, starting from the crystal as relaxed in r²SCAN", "program": "dft", "settings": {"element": "V"}, "run_in": "r²SCAN+U+V", "as_run": ["The DFT code calculated U and V by linear response in r²SCAN, without spin and with no atom moved, and repeated that until they were self-consistent."], "by_quantity": ["band gap: r²SCAN with its own U and V"], "in_general": "U, the repulsion within a d shell, and V, that with the ligands' p shells, come from their occupations' response to shifted levels, self-consistently in r²SCAN, on the ground state's structure and magnetic order. A U belongs to its functional and orbitals, here the 2+ ions'. Gaps missed measured ones by 0.4 eV on average in chlorides, bromides and chalcogenides, and 1 in oxides. MnF₂'s is over 3 eV too narrow. The DFT code calculates the states, their responses and each U and V. Our own scripts take means, gaps and orbitals' shares from its outputs, and the middle of any V that it gives only as a range.", "caveats": ["U and V are calculated, but the orbitals on which they act were chosen here partly for giving gaps nearer to some measured ones, perhaps including this crystal's."]}, "notes": ["The DFT code calculated U and V by linear response in r²SCAN, without spin and with no atom moved, and repeated that until they were self-consistent."], "values": {"mean_U_by_linear_response_in_r²SCAN_in_eV": 6.21, "mean_V_to_the_ligands_by_linear_response_in_r²SCAN_in_eV": 1.52, "band_gap_by_r²SCAN+U+V_in_eV": 4.7, "band_gap_by_r²SCAN+U_with_its_own_U_and_no_V_in_eV": 3.96, "largest_moment_of_an_atom_by_r²SCAN+U+V_in_μB": 0}, "structure": {"cell": {"a": 7.39, "b": 8.996, "c": 9.797}, "sites": [["Ba", "4a", 0.237, 0.1051, 0.4737], ["V", "4a", 0.0308, 0.7708, 0.6769], ["V", "4a", 0.2215, 0.4971, 0.4918], ["O", "4a", 0.0075, 0.2373, 0.6607], ["O", "4a", 0.0558, 0.5956, 0.5911], ["O", "4a", 0.1023, 0.3818, 0.3954], ["O", "4a", 0.1051, 0.8598, 0.3353], ["O", "4a", 0.1419, 0.6041, 0.0848], ["O", "4a", 0.1573, 0.3734, 0.8896], ["O", "4a", 0.2139, 0.8733, 0.6705], ["H", "4a", 0.0156, 0.8719, 0.2628], ["H", "4a", 0.152, 0.7599, 0.3258]], "relaxed_in": "r²SCAN", "starting_structure": "one from the Crystallography Open Database (Avtamonova et al., Izvestiya Akademii Nauk SSSR, Neorganicheskie Materialy, 1988), to which we added H by geometry"}, "notes_on_the_results": {"notes": ["U: V1 6.20 and V2 6.22 eV. V: V–O 1.49 to 1.54 eV at 1.64 Å and 1.47 eV at 1.80 Å, with 1.46 to 1.69 eV at lengths between.", "Raising the d levels of one V atom drives electrons out of its shell at 0.428 per eV with the potential held, and at 0.120 once the other electrons have responded. U is roughly the difference of those two rates' reciprocals.", "Occupations of the natural d orbitals, out of 1: V1, 3.05 electrons, 0.38, 0.34, 0.29, 0.27, 0.25 of each spin; V2, 3.05 electrons, 0.38, 0.34, 0.30, 0.27, 0.24 of each spin.", "Band gap: U and V give 4.70 eV, the same U alone gives 3.96 eV, and plain r²SCAN gives 3.53 eV.", "Within 0.3 eV of the k-mesh's band edges, the valence band is 98% O p, and the conduction band 77% V d and 18% O p. Here d is counted on the 2+ ions' orbitals."]}, "run_times": {"this_calculation": ["r²SCAN+U+V self-consistent Hubbard parameters by DFPT with ground states and bands (48 atoms, 4 k-points, 4-point q-mesh): 32 min on 32 vCPUs (Intel Xeon)."]}}